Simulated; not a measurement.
{"formula": "PaHI2", "space_group": "R3m", "property": "relaxed structure and formation energy", "method": {"name": "r²SCAN+rVV10", "program": "dft", "known_error": "On compounds of Pa to Cm in our tests, with or without rVV10, it missed over 50 measured formation enthalpies by 0.07 to 0.08 eV per atom and 147 volumes by 2.2% on average. Its competing phases and elements may have used any of our builds. Put on one zero, their energies agreed within 0.13 meV per atom in nine of ten, but about one magnetic run in fifty ended in another state."}, "notes": ["A learned potential took the relaxation's first steps, and DFT finished it. No distortion of lower symmetry was looked for, except any that an order of spins or orbitals brings, so the crystal may be unstable against one.", "The values with spin–orbit coupling rest on a further run, with no atom moved and the spins started along c. All the others leave it out. With Pa to Cm we haven't tested the coupling's effect on the formation energy against measurement, and it can differ much between functionals and between programs.", "The hull is built from a list of measured and predicted phases of these elements, in the same method. Most of those were relaxed by a learned potential and then loosely by DFT, which in a few left the potential's cell as it was.", "In our tests the cohesive energies of Th to Cm missed by up to 1 eV per atom.", "The formation energy leaves out zero-point energy, which matters with so much hydrogen.", "A label such as I1 counts that element's sites, in the structure's order.", "The formation energy is relative to tetragonal Pa, H₂ molecules and solid I₂.", "Few compounds of Pa have been made, so a missing competing phase is likelier than usual.", "A partly filled 5f shell has several states in r²SCAN, and a calculation can end in one that is up to 0.1 eV per atom above the lowest, with another gap and another ranking of the magnetic orders. In our tests, r²SCAN's volumes for metals with moments on uranium, plutonium or americium ran from 6% too small to 15% too large.", "Protactinium has no stable isotope, so this crystal is radioactive.", "Without a U, r²SCAN+rVV10 can turn an insulating oxide or halide with moments into a metal.", "r²SCAN+rVV10 can give a metal moments that are too large, or that the real one lacks, and can choose the wrong order."], "caution": "Some of these results are doubtful; see the notes after them.", "structure": {"cell": {"a": 3.985, "c": 23.848}, "sites": [["Pa", "3a", 0, 0, 0], ["H", "3a", 0, 0, 0.3333], ["I", "3a", 0, 0, 0.5729], ["I", "3a", 0, 0, 0.7604]], "relaxed_in": "r²SCAN+rVV10", "before_relaxation": {"source": "a calculated one from the Alexandria database", "space_group": "R3m", "cell": {"a": 3.981, "c": 25.232}, "sites": [["Pa", "3a", 0, 0, 0], ["H", "3a", 0, 0, 0.3333], ["I", "3a", 0, 0, 0.578], ["I", "3a", 0, 0, 0.7553]]}}, "values": {"formation_energy_eV_per_atom": -0.962, "energy_above_hull_meV_per_atom": 0, "cohesive_energy_eV_per_atom": 3.99, "band_gap_eV": 0.0, "states_at_fermi_level_per_eV_per_atom": 0.06, "unenhanced_sommerfeld_coefficient_mJ_per_K2_per_mol_of_atoms": 0.14, "density_g_per_cm3": 7.38, "volume_Å3_per_atom": 27.33, "magnetic_order": "ferromagnetic", "kind_of_order_is_decided_in_this_method": false, "net_moment_μB_per_formula_unit": 2.0, "formation_energy_with_spin_orbit_eV_per_atom": -0.938, "band_gap_with_spin_orbit_eV": 0.0, "states_at_fermi_level_with_spin_orbit_per_eV_per_atom": 0.06, "dimensions_of_bonding": 2, "is_polar": true, "nearest_neighbours_Å": {"Pa–H": 2.3, "Pa–I": 3.21}, "neighbours": {"Pa": "3 H at 2.30 Å and 6 I at 3.21 Å [PaH₃I₆ tricapped trigonal prism]", "H": "3 Pa at 2.30 Å", "I1": "3 Pa at 3.21 Å", "I2": "3 Pa at 3.21 Å"}, "shortest_distances_of_other_pairs_Å": {"Pa–Pa": 3.98}, "lowest_mixture_of_other_formulas": [{"formula": "PaH2I2", "space_group": "R-3m", "share_of_atoms": 0.625, "formation_energy_eV_per_atom": -0.87, "structure_is_from": "Alexandria"}, {"formula": "PaI3", "space_group": "Cmcm", "share_of_atoms": 0.333, "formation_energy_eV_per_atom": -1.118, "structure_is_by_analogy": true}, {"formula": "Pa", "share_of_atoms": 0.042}], "energy_above_that_mixture_meV_per_atom": -45}, "notes_on_the_results": {"notes": ["The states at the Fermi level are averaged over about 0.1 eV. Its bands overlap so little that this average may be what gives it most of them, so they and the Sommerfeld coefficient are only rough.", "Another state ties with parallel spins, which are shown by convention.", "Through its 3 H and 6 I, Pa shares faces with 6 Pa.", "The strongest bonds, judged by their lengths, form layers, and the shortest contact between those is I–I at 4.17 Å.", "Another structure of this formula, one from Alexandria in space group P6_3/mmc, is level with the crystal, and has nearly the same volume.", "The moments on protactinium are the spins alone, without the orbital moment, which opposes the spin and is usually as large or larger. The real moments on protactinium, and their order, may be quite different, and in many such metals they vanish.", "The magnetic order is undecided, since the lowest states are too close to rank with confidence.", "Any gap is under 0.05 eV, as the valence and conduction bands touch or nearly do. DFT can miss strong correlation in the 5f bands of protactinium, so the real states at the Fermi level may be quite different.", "With spin–orbit coupling any gap is at most 0.04 eV."]}, "run_times": {"relaxation_and_ground_state": ["The learned potential PET-MAD, first guess at the structure, which DFT may not use (4 atoms): 12 s on 4 vCPUs (Intel Xeon).", "r²SCAN+rVV10 single point, 8 runs: from 7 s (4 atoms, 338 k-points, light settings) to 35 s (4 atoms, 1,024 k-points, spin-polarised, light settings) on 4 vCPUs (Intel Xeon), summing to 2.5 min.", "r²SCAN+rVV10 single point, 5 runs (spin-polarised, light settings): from 13 s (16 atoms, 100 k-points) to 72 s (16 atoms, 256 k-points) on 16 vCPUs (Intel Xeon), summing to 2.4 min.", "r²SCAN+rVV10 relaxation, 3 runs (spin-polarised): from 18 s (4 atoms, 432 k-points, 7 steps) to 2.1 min (8 atoms, 1,323 k-points, 5 steps) on 16 vCPUs (Intel Xeon), summing to 3.4 min.", "r²SCAN+rVV10 single point with band energies, 4 runs (4 atoms, 2,646 k-points, spin-polarised): from 25 s (bands at 1 k-point) to 84 s (bands at 739 k-points) on 16 vCPUs (Intel Xeon), summing to 3.0 min.", "r²SCAN+rVV10 single point with density of states (4 atoms, 1,350 k-points, spin-polarised): 33 s on 16 vCPUs (Intel Xeon).", "r²SCAN+rVV10+SOC single point with density of states (4 atoms, 1,350 k-points): 4.5 min on 16 vCPUs (Intel Xeon).", "r²SCAN+rVV10+SOC single point with band energies, 2 runs (4 atoms, 1,350 k-points): 37 s (bands at 13 k-points) and 41 s (with a search for the band edges over many further k-points) on 16 vCPUs (Intel Xeon).", "Together these used 4.2 vCPU-hours."]}}